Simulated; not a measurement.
{"formula": "Li4AuI5", "space_group": "R3m", "property": "Bader charges", "method": {"name": "r²SCAN+rVV10, with Bader's analysis of the density", "program": "our DFT code", "known_error": "In our tests on over 100 crystals, our DFT code's and VASP's mean charges of an element differed by 0.01 e in the median, and by about 0.3 e at most, in perchlorates, where our DFT code's match a calculation with all the electrons."}, "notes": ["Sites are numbered by element in the order of the structure's list, and are given only where an element's atoms differ by 0.05 e or more.", "A Bader charge is not an oxidation state: in a salt it's usually smaller, and in an alloy it also counts how the atoms share the space.", "Our own script averages the atoms' charges, and gives any maximum of the density on a bond between two like atoms of a non-metal or metalloid to those atoms.", "The values leave out spin–orbit coupling.", "The remaining notes are on the crystal's structure and ground state.", "In our tests on compounds of Rh, Ir, Pd, Pt or Au with oxygen or a halogen, the gap in r²SCAN+rVV10 was typically 30 to 50% narrower than HSE06's, which may itself be too wide.", "With spin–orbit coupling a gap in r²SCAN+rVV10 is usually too narrow, so it needn't be nearer the real one than the gap without."], "values": {"mean_charges_e": {"Li": 0.89, "Au": 0.02, "I": -0.72}, "charges_of_unlike_sites_e": {"I1": -0.89, "I2": -0.89, "I3": -0.23, "I4": -0.89, "I5": -0.68}, "mean_basin_volumes_Å3": {"Li": 4.1, "Au": 29.5, "I": 55.0}}, "structure": {"cell": {"a": 4.527, "c": 54.523}, "sites": [["Li", "3a", 0, 0, 0], ["Li", "3a", 0, 0, 0.1997], ["Li", "3a", 0, 0, 0.3994], ["Li", "3a", 0, 0, 0.5999], ["Au", "3a", 0, 0, 0.7998], ["I", "3a", 0, 0, 0.0506], ["I", "3a", 0, 0, 0.2504], ["I", "3a", 0, 0, 0.4498], ["I", "3a", 0, 0, 0.6505], ["I", "3a", 0, 0, 0.8513]], "relaxed_in": "r²SCAN+rVV10", "starting_structure": "a calculated one from the Alexandria database"}, "ground_state": {"method": "r²SCAN+rVV10", "program": "our DFT code", "energy_above_hull_meV_per_atom": 49, "magnetic_order": "none"}, "run_times": {"this_property": ["Our DFT code, r²SCAN+rVV10 single point with Bader charges (10 atoms, 128 k-points): 54 s on 4 vCPUs (Intel Xeon)."]}}